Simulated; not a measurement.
{"formula": "Mg3CdTe4", "space_group": "P-4m2", "property": "point defect", "of": {"defect": "Mg on Cd's site"}, "method": {"name": "DD-RSH-CAM supercell at one k-point, with the atoms held where r²SCAN+rVV10 left them after a search in PBEsol, and corrected for its size", "program": "VASP 6.6.1, with our DFT code for the band gap and the permittivities, and pydefect 0.10.1 for the correction", "known_error": "This sort of defect wasn't checked systematically, but donors' levels deeper than 0.1 eV were 0.4 eV from measured ones on average, and anion vacancies' 0.2 eV."}, "notes": ["Charges from +2 to −2 were calculated, in a supercell of 48 atoms whose images lie 10.2 Å apart. There, at one mean-value k-point, away from Γ, VASP relaxed 14 defect structures with PBEsol, and then, with r²SCAN+rVV10, the best at each charge that the defect held. A relaxation stops, often at its first step in the second functional, once it is predicted to gain under 4 meV more in the first or 8 meV in the second, and that gain is counted. One that runs out of steps may have up to 50 meV left. The size correction (after Kumagai and Oba) uses a static permittivity of 7.8 to 7.9 by axis.", "The remaining notes are on the crystal's structure and ground state.", "The gap in r²SCAN+rVV10 is typically 20 to 30% too narrow, by our tests.", "With spin–orbit coupling a gap in r²SCAN+rVV10 is usually too narrow, so it needn't be nearer the real one than the gap without."], "caution": "Some of these results are doubtful; see the notes after them.", "structure": {"cell": {"a": 4.571, "c": 12.894}, "sites": [["Mg", "1a", 0, 0, 0], ["Mg", "2f", 0.5, 0.5, 0.2484], ["Cd", "1d", 0, 0, 0.5], ["Te", "2g", 0, 0.5, 0.1243], ["Te", "2g", 0, 0.5, 0.6285]], "relaxed_in": "r²SCAN+rVV10", "starting_structure": "a calculated one, made by putting other elements into a structure from the Materials Project or the Crystallography Open Database and relaxing it with the learned potential PET-OMat"}, "values": {"host_band_gap_eV": 3.4, "stable_charges": [2, 0], "transition_levels": [{"charges": "+2/0", "above_valence_band_eV": 0.06, "below_conduction_band_eV": 3.34}]}, "ground_state": {"method": "r²SCAN+rVV10", "program": "our DFT code", "energy_above_hull_meV_per_atom": 2, "magnetic_order": "none"}, "notes_on_the_results": {"notes": ["VASP then ran DD-RSH-CAM on two of the defect's structures and on the perfect cell, with the atoms held. Those are the states that were stable in r²SCAN or might become so, and the hybrid hasn't tested any other charge. The valence-band top is the perfect cell's highest level, moved by r²SCAN's step from its k-point to the true top, and the gap of 3.4 eV is DD-RSH-CAM's by our DFT code. These values leave out spin–orbit coupling, which narrows the ground state's gap by 0.25 eV. DD-RSH-CAM's share of exact exchange falls from 100% at short range to 18% at long range, which is the inverse of the crystal's electronic permittivity, and is half way between at 0.4 Å.", "As the Fermi level rises through the gap, the defect's charge goes from +2 to 0. (+2/0) lies 0.06 eV above the valence-band top and 3.34 eV below the conduction-band bottom. It takes more than one electron at once (negative U), and there the charge +1 lies at most 0.06 eV higher (as 0 with a free hole). No negative state was found to be stable in the gap.", "Counting from the valence-band top, the study from r²SCAN+rVV10's energies, in HSE06's gap of 2.8 eV, has no level in the gap.", "At a charge of 0, it has 4 Te at 2.81 Å, where Cd had 4 Te at 2.82 Å. At a charge of +2, it has 4 Te at 2.67 to 2.85 Å, where Cd had 4 Te at 2.82 Å, and lies 0.6 Å off the site, and 2 Te atoms have moved 0.9 Å off their sites.", "That near the valence-band top, and at so high a charge, (+2/0) may not lie in the gap at all, given the error of the correction for the cell's size.", "An electron that might trap itself beside it wasn't sought. Places off the site weren't searched at a charge of 0, and so small an ion may lie lower at one. This Mg has no valence electron left to give once the defect's charge is 0, so at +2 the further holes are on the host's atoms, some of which may have formed a new bond. Only the nearest neighbours are listed, so longer bonds may be left out."]}, "run_times": {"this_property": ["Our DFT code, r²SCAN DFPT permittivity and Born charges with their ground state (8 atoms, 72 k-points, further k-points of its own for the field's response): 69 s on 4 vCPUs (AMD EPYC 9R45).", "Our DFT code, RPA@r²SCAN dielectric matrix at one q-point with its ground state (8 atoms, 4 k-points, 1,124 empty bands, 150 eV screening cutoff): 30 s on 16 vCPUs (AMD EPYC).", "Our DFT code, DD-RSH-CAM single point (8 atoms, 36 k-points): 33 s on 16 vCPUs (AMD EPYC).", "Our DFT code, DD-RSH-CAM's screened stand-in single point with band energies (8 atoms, 36 k-points, bands at 2 k-points): 48 s on 16 vCPUs (AMD EPYC).", "Our DFT code, r²SCAN single point, 2 runs (8 atoms): 7 s (32 k-points) and 13 s (128 k-points) on 4 vCPUs (Intel Xeon).", "Our DFT code, r²SCAN single point with band energies, 3 runs (8 atoms): from 9 s (32 k-points, bands at 3 k-points) to 15 s (147 k-points, bands at 4 k-points) on 4 vCPUs, summing to 38 s.", "Our DFT code, HSE06 single point with band energies (8 atoms, 36 k-points, bands at 2 k-points): 54 s on 16 vCPUs (AMD EPYC).", "Our DFT code, r²SCAN DFPT Γ-point phonons, permittivity and Born charges with their ground state (8 atoms, 72 k-points, further k-points of its own for the field's response): 49 s on 16 vCPUs (AMD EPYC).", "pydefect, finite-size charge corrections, 16 runs: 2 to 3 s each on 4 vCPUs, summing to 35 s.", "Its runs, timed or not, include those on the perfect crystal, and the semilocal search for the defect's structures."]}}